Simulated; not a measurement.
{"formula": "MnIr3", "space_group": "Cmmm", "property": "plasma frequency and Fermi velocity", "method": {"name": "r²SCAN", "program": "The DFT code and BoltzTraP2 26.3.1", "known_error": "In our tests on 28 metals, its plasma frequencies missed the measured ones by 13% in the median and were mostly too high, most of all in the magnets Fe and FeSn, at 1.7 and 2.6 times the measured."}, "notes": ["BoltzTraP2 interpolated the bands from 7519 irreducible k-points. The sums over the Fermi surface are at 300 K, without spin–orbit coupling. The plasma frequency is Drude's, unscreened. All electrons are taken to have one mean free path λ, which isn't calculated. Correlations that make electrons heavier are left out.", "These are the figures of the magnetic order that is given, and can change much with that order.", "The remaining notes are on the crystal's structure and ground state.", "A non-collinear magnetic order, of which none was calculated, may be lower.", "r²SCAN can give a metal moments that are too large, or that the real one lacks, and can choose the wrong order."], "caution": "The crystal's structure or ground state is in some doubt; see the notes after the results.", "structure": {"cell": {"a": 5.42, "b": 7.609, "c": 2.719}, "sites": [["Mn", "2a", 0, 0, 0], ["Ir", "2b", 0.5, 0, 0], ["Ir", "4f", 0.25, 0.25, 0.5]], "relaxed_in": "r²SCAN", "starting_structure": "a calculated one from the Alexandria database"}, "values": {"plasma_frequency_eV": 4.99, "rms_fermi_velocity_1e5_m_per_s": 3.9, "resistivity_times_mean_free_path_1e-16_ohm_m2": 9.04, "lowest_plasma_frequency_eV": 4.73, "highest_plasma_frequency_eV": 5.41, "resistivity_times_mean_free_path_along_best_axis_1e-16_ohm_m2": 8.52, "resistivity_times_mean_free_path_along_worst_axis_1e-16_ohm_m2": 9.75}, "ground_state": {"method": "r²SCAN", "program": "dft", "energy_above_hull_meV_per_atom": 10, "magnetic_order": "antiferromagnetic"}, "notes_on_the_results": {"notes": ["The plasma frequency is 5.41 eV along c, 4.81 along a and 4.73 along b, with a root mean square of 4.99. On their own k-mesh, these sums have 0.88 states per eV and atom at the Fermi level.", "The resistivity times λ is 8.52 × 10⁻¹⁶ Ω m² along c, 8.92 along a and 9.75 along b, with a harmonic mean of 9.04.", "The remaining notes are on the crystal's structure and ground state.", "In its magnetic order, a distortion shifts atoms by up to 0.02 Å, which is averaged out in the structure that is given."]}, "run_times": {"this_property": ["r²SCAN single point with band energies, 40 runs (16 atoms, 1,152 k-points, spin-polarised): from 67 s (bands at 71 k-points) to 2.3 min (bands at 376 k-points) on 16 vCPUs (AMD EPYC), summing to 70 min.", "BoltzTraP2, band interpolation and Boltzmann transport, 5 runs (16 atoms): from 6 s (26 bands, 71 irreducible k-points) to 59 s (28 bands, 2,902 irreducible k-points) on 4 vCPUs (AMD EPYC), summing to 94 s.", "BoltzTraP2, band interpolation and Boltzmann transport (16 atoms, 28 bands, 7,519 irreducible k-points): 3.4 min on 32 vCPUs (AMD EPYC).", "Together these used 21 vCPU-hours."]}}